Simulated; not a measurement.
{"molecule": "AsCl2", "what": "The cross section and rate for the ionisation of arsenic dichloride by electrons, with its polarisability, in the gas", "formula": "AsCl2", "about": "Each species is calculated as one molecule in vacuum, in its lowest form found. Molecules are chosen to fill series, and some have never been made.", "series": ["The ions of MCl2, in the gas", "The ions of AsClX, in the gas", "The ions of AsX2, in the gas", "The ions of AsH₂₋ₙClₙ, in the gas", "The ions of AsF₂₋ₙClₙ, in the gas", "The ions of AsClₙ, in the gas", "The ions of AsCl₂₋ₙBrₙ, in the gas"], "method": {"structure": "The lowest form found of the neutral, a doublet, from starts that the learned potential OrbMol-v2 proposed. It was relaxed in ωB97X-D3(BJ), in PySCF.", "cross_section": "The binary-encounter-Bethe (BEB) model of Kim and Rudd (Phys. Rev. A 50, 3954), a formula with no fitted constant, on the binding and kinetic energies of Hartree–Fock orbitals from PySCF 2.15.1. Those are in def2-TZVP. The level with the largest share (94%) of the orbital that ωB97X-D3(BJ)'s ion lacks is moved to ωB97M-V's vertical ionisation energy, as is any that lies above that, and the others keep Hartree–Fock's energies, which are often too deep. The rates depend strongly on those levels, so they're rougher than the peak. It's the total over all the ions that a collision gives, but leaves out excitation followed by autoionisation. Orbitals of like energies are listed together. Atoms beyond Ne have that basis uncontracted, and SBKJC core potentials, after Huo and Kim (Chem. Phys. Lett. 319, 576). Ionisation from those cores is left out.", "on_G₀W₀'s_levels": "The same sum, on ωB97X-D3(BJ)'s orbitals in that basis, with their binding energies from PySCF's G₀W₀ (density-fitted, by analytic continuation), and with no level moved. Each estimates a band of the photoelectron spectrum, without spin–orbit coupling, though beyond about 20 eV a real band often breaks up into satellites. Levels that DFT puts deeper than 40 eV only keep DFT's energies, and are marked so. A level's make-up is Löwdin's, in the free atoms' orbitals. Each spin has levels of its own, which only roughly stand for the ion's multiplets.", "dipole_and_polarisability": "ωB97M-V without its VV10 term, in PySCF, with all electrons in x2c-TZVPPall and diffuse functions. The polarisability is the electronic part alone, from the dipole in small static fields."}, "checks_against_measurements": ["On 13 measured peak cross sections of main-group molecules (etchants, CO2 and halides of Si, Ga, Ge and Sn), BEB on Hartree–Fock's levels is off by a mean of 1.54 Å² (20.6%), and it misses the limits that were set beforehand (20% in values, 50% in their differences, and 85% of those with the right sign). Its mean signed error is -9.8%, and its largest is 3.71 Å². Its differences between related molecules are 38% off, and 10 of the 11 that are clearly not zero have the right sign. On those 13, BEB on G₀W₀'s levels is off by 22.7%, and misses the limits too. On 7 more (alcohols, oxides of nitrogen and C2H2), which are too few to judge, the two are off by 12.5% and 20.6%, or 16.1% and 19.5% with a rough value for SiMe4.", "The rates, and the cross sections away from the peak, aren't checked.", "On 240 measured photoelectron bands up to 20 eV, of 50 small closed-shell molecules with no metal (matched in order), G₀W₀ is off by a mean of 0.24 eV (1.6%) and at most 1.0 eV, which passes the limit of 3% that was set beforehand. On 58 measured first bands of closed shells, many with heavy atoms, G₀W₀ is off by a mean of 0.15 eV (1.3%) and at most 0.5 eV, which passes the limit of 3% that was set beforehand. Radicals' aren't checked.", "On 16 measured polarisabilities (of hydrides, halides, three metallocenes and OsO4), ωB97M-V is off by a mean of 0.31 Å³ (3.6%), which passes the limit of 6% that was set beforehand, as do its trends. It had no case like this one, so this counts as unchecked."], "vertical_ionisation_energy_eV": {"ωB97M-V": 8.75, "PBE0-D3(BJ)": 8.79, "r²SCAN-D4": 8.75, "B2GP-PLYP-D3(BJ)": 8.7, "CCSD(T)": 8.71}, "Hartree–Fock_orbitals_[binding_eV,kinetic_eV,electrons]": [[9.6, 19.4, 1, "moved to the ionisation energy"], [11.7, 21.0, 1], [12.1, 22.2, 1], [12.5, 24.2, 3], [13.2, 23.5, 1], [13.4, 20.7, 1], [14.3, 19.4, 2], [14.6, 18.5, 1], [15.1, 21.5, 2], [20.4, 14.9, 1], [22.1, 14.5, 1], [29.7, 14.8, 2], [30.8, 12.6, 2]], "BEB_cross_section_Å²": {"10 eV": 0.153, "12 eV": 0.409, "15 eV": 1.55, "20 eV": 4.05, "30 eV": 7.2, "50 eV": 9.53, "70 eV": 9.82, "100 eV": 9.29, "200 eV": 7.05, "500 eV": 3.98, "1000 eV": 2.37}, "its_peak": {"eV": 66, "Å²": 9.83}, "BEB_rate_coefficient_for_Maxwellian_electrons_m³_per_s": {"kT = 2 eV": {"value": 2.9e-16, "with_the_methods'_highest_and_lowest_ionisation_energies": [2.8e-16, 2.9e-16]}, "kT = 3 eV": {"value": 2.2e-15, "with_the_methods'_highest_and_lowest_ionisation_energies": [2.2e-15, 2.3e-15]}, "kT = 5 eV": {"value": 1.4e-14, "with_the_methods'_highest_and_lowest_ionisation_energies": [1.4e-14, 1.4e-14]}, "kT = 10 eV": {"value": 7.3e-14, "with_the_methods'_highest_and_lowest_ionisation_energies": [7.3e-14, 7.3e-14]}}, "on_G₀W₀'s_levels": {"G₀W₀_levels_[binding_eV,kinetic_eV,electrons,make-up]": [[8.9, 19.4, 1, "70% As 4p, 29% Cl 3p"], [11.4, 22.2, 1, "66% Cl 3p"], [11.8, 24.0, 4, "92% Cl 3p"], [12.4, 23.6, 1, "100% Cl 3p"], [12.8, 20.2, 1, "84% Cl 3p"], [13.5, 19.0, 3, "71% Cl 3p, 23% As 4p"], [14.4, 21.5, 2, "74% Cl 3p"], [18.9, 15.0, 1, "53% As 4s, 27% Cl 3p"], [19.9, 14.8, 1, "56% As 4s, 22% Cl 3p"], [25.3, 15.0, 2, "89% Cl 3s"], [26.3, 12.4, 2, "74% Cl 3s"]], "BEB_cross_section_Å²": {"10 eV": 0.125, "12 eV": 0.423, "15 eV": 1.96, "20 eV": 4.69, "30 eV": 8.16, "50 eV": 10.6, "70 eV": 10.8, "100 eV": 10.2, "200 eV": 7.63, "500 eV": 4.28, "1000 eV": 2.54}, "its_peak": {"eV": 64, "Å²": 10.8}, "BEB_rate_coefficient_for_Maxwellian_electrons_m³_per_s": {"kT = 2 eV": 3.2e-16, "kT = 3 eV": 2.6e-15, "kT = 5 eV": 1.7e-14, "kT = 10 eV": 8.3e-14}, "agreement": "Its first level, at 8.93 eV, is 2% above ωB97M-V's vertical ionisation energy. Its peak is 10% above that on Hartree–Fock's levels, and its rate at kT = 3 eV is 15% above theirs."}, "in_ωB97M-V": {"dipole_moment_D": 1.67, "mean_polarisability_Å³": 8.91}, "atoms_in_ωB97X-D3(BJ)_Å": "As 0.000 0.000 0.000; Cl -0.619 -0.349 2.030; Cl 1.782 -1.202 -0.051", "run_times": ["ωB97X-D3(BJ) relaxations of a neutral species, with its vibrations, and its single points in four functionals and with spin–orbit coupling, and its ions at that structure, its Hartree–Fock orbitals and its dipole in small fields, in PySCF (3 atoms): 191 s on 4 vCPUs (AMD EPYC).", "ωB97X-D3(BJ) single points of a neutral and its cation, with the neutral's Hartree–Fock orbitals and G0W0 levels, in PySCF (3 atoms): 40 s on 4 vCPUs (AMD EPYC)."]}